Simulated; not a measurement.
{"material": "amorphous Ti₀.₇Sc₀.₃O₁.₈₅ on In₂AsP", "family": "amorphous insulators on silicon, germanium and other cubic channels", "design": {"channel": "In2AsP", "host": "Ti", "guest": "Sc", "share": 0.3, "nitrogen": 0}, "what": "one periodic stack of amorphous Ti₀.₇Sc₀.₃O₁.₈₅ and In₂AsP(001), with two interfaces", "formula": "In48Sc16Ti37As20O110P20", "method": "A stack is periodic, with two abrupt interfaces on In₂AsP(001), and has no native oxide, interlayer, hydrogen or fixed charge. Both of the channel's faces end in In. The insulator has just enough extra anions to take the electrons of the faces' cut bonds. The channel is an unstrained, ordered cell of eight atoms, and not a random alloy. The insulator was melted and quenched between the faces by the learned potential PET-MAD, with every mass set to 25 u, under restraints that keep the channel whole, its back bonds free of anions, the anions apart and the film unpolarised. Then r²SCAN relaxed it for up to about eight steps at one k-point, with the channel's inner planes held, and lined up the two sides by the potentials at their atoms. The insulator's edges are medians over 6 cells of the glass alone, which PET-MAD quenched and r²SCAN relaxed. They are from PBE0 with 1/ε∞ of exact exchange, in one snapshot of PET-MAD's zero-point and 300 K vibrations. The channel's edges are HSE06's at r²SCAN's lattice, with the valence edge raised as spin–orbit coupling raises r²SCAN's. The code is our DFT code, but for the channel's lattice and spin–orbit shift and the glass's ε∞, which are VASP's.", "check_against_measurements": {"summary": "This method failed its check, against internal photoemission from one group on 12 channels and photoemission from seven groups on silicon. Between channels, a change in the insulator's conduction edge over the channel's valence edge was 0.68 eV off (root mean square), where 0.5 was allowed and predicting no change gives 0.70. A change of insulator was 0.69 eV off for electrons, against 0.64, and 0.87 for holes, against 0.92. Without silica, both were about twice as far off as predicting no change. Against internal photoemission, the conduction edges of insulators other than silica lay 0.5 eV too low on silicon, on average, and 0.5 eV too high on germanium. Barriers for holes were 0.7 eV too high on average, and Al₂O₃'s and HfO₂'s on silicon 0.9 to 2.3 eV too high. Nine of the alloy channels weren't compared, SiGe among them. The channel's gap, which the barrier for electrons subtracts, is unchecked, as are the density, the permittivity and the bonds.", "properties": {}}, "caveats": ["The potential feels no long-range field, and it sets where the ions near the interface end up, and so the interface's dipole. Melting eight pairs again in r²SCAN moved their mean barriers by up to 0.7 eV, and the standard errors leave that out.", "A stack has a gap if r²SCAN gives it over 0.3 eV at its one k-point. The others are averaged in, and the mean is unsound if they are the majority.", "By our own rule, a cell is partly crystallised if its cations' strongest Bragg peak is over half a perfect crystal's. Glassy ones have 0.15 to 0.4 of it, and some lie between.", "The hybrid's gaps of these glasses can miss those of real films by about 2 eV either way. Silica's is 9.9 eV against a measured 8.9 (Afanas'ev and Stesmans, 2000)."], "this_stack": {"electron_barrier_ev": 1.638, "hole_barrier_ev": 2.498, "r2scan_gap_at_one_k_point_ev": 1.519}, "mean_of_all_stacks": {"electron_barrier_ev": 1.786, "hole_barrier_ev": 2.351, "percent_with_a_gap": 100.0}, "partly_crystallised": false, "strongest_bragg_peak_of_the_cations": 0.17, "mean_atom_of_the_channel_faces": {"bonds_to_insulator_anions": 2.375, "bonds_to_insulator_cations": 0.188, "bonds_along_the_face": 0.0, "share_with_under_four_bonds": 0.0}, "largest_force_left_ev_angstrom": 0.058, "quench_ps": 13.8, "structure_from_learned_potential": {"lattice_angstrom": [[12.012, 0.0, 0.0], [0.0, 12.012, 0.0], [0.0, 0.0, 33.202]], "sites_fractional": [["In", 0.0184, 0.0091, 0.4626], ["In", 0.2466, 0.2371, 0.4444], ["In", 0.0252, 0.5209, 0.4508], ["In", 0.2498, 0.7596, 0.4373], ["In", 0.4892, 0.984, 0.4582], ["In", 0.7147, 0.208, 0.453], ["In", 0.5421, 0.4934, 0.4547], ["In", 0.7527, 0.7663, 0.4508], ["P", 0.1241, 0.3764, 0.4072], ["As", 0.3862, 0.1184, 0.4054], ["P", 0.1144, 0.8869, 0.4025], ["As", 0.3848, 0.6106, 0.4093], ["P", 0.6305, 0.3594, 0.4048], ["As", 0.8772, 0.1141, 0.4121], ["P", 0.6202, 0.8803, 0.4085], ["As", 0.8697, 0.6219, 0.408], ["In", 0.9967, 0.2454, 0.3631], ["In", 0.2465, 0.0012, 0.3607], ["In", 0.0001, 0.7493, 0.3619], ["In", 0.2491, 0.5019, 0.3615], ["In", 0.5036, 0.2497, 0.3599], ["In", 0.7467, 0.0001, 0.3624], ["In", 0.5025, 0.747, 0.3632], ["In", 0.7443, 0.4954, 0.3616], ["P", 0.125, 0.125, 0.3166], ["As", 0.375, 0.375, 0.3166], ["P", 0.125, 0.625, 0.3166], ["As", 0.375, 0.875, 0.3166], ["P", 0.625, 0.125, 0.3166], ["As", 0.875, 0.375, 0.3166], ["P", 0.625, 0.625, 0.3166], ["As", 0.875, 0.875, 0.3166], ["In", 0.004, 0.0, 0.2713], ["In", 0.246, 0.25, 0.2713], ["In", 0.004, 0.5, 0.2713], ["In", 0.246, 0.75, 0.2713], ["In", 0.504, 0.0, 0.2713], ["In", 0.746, 0.25, 0.2713], ["In", 0.504, 0.5, 0.2713], ["In", 0.746, 0.75, 0.2713], ["P", 0.125, 0.375, 0.2261], ["As", 0.375, 0.125, 0.2261], ["P", 0.125, 0.875, 0.2261], ["As", 0.375, 0.625, 0.2261], ["P", 0.625, 0.375, 0.2261], ["As", 0.875, 0.125, 0.2261], ["P", 0.625, 0.875, 0.2261], ["As", 0.875, 0.625, 0.2261], ["In", 0.004, 0.25, 0.1809], ["In", 0.246, 0.0, 0.1809], ["In", 0.004, 0.75, 0.1809], ["In", 0.246, 0.5, 0.1809], ["In", 0.504, 0.25, 0.1809], ["In", 0.746, 0.0, 0.1809], ["In", 0.504, 0.75, 0.1809], ["In", 0.746, 0.5, 0.1809], ["P", 0.125, 0.125, 0.1357], ["As", 0.375, 0.375, 0.1357], ["P", 0.125, 0.625, 0.1357], ["As", 0.375, 0.875, 0.1357], ["P", 0.625, 0.125, 0.1357], ["As", 0.875, 0.375, 0.1357], ["P", 0.625, 0.625, 0.1357], ["As", 0.875, 0.875, 0.1357], ["In", 0.0041, 0.9996, 0.0885], ["In", 0.2495, 0.2458, 0.0895], ["In", 1.0, 0.5026, 0.0892], ["In", 0.2408, 0.7553, 0.0885], ["In", 0.4965, 0.0097, 0.0905], ["In", 0.7509, 0.2509, 0.0896], ["In", 0.5035, 0.5005, 0.0896], ["In", 0.7401, 0.7557, 0.0907], ["P", 0.1212, 0.3677, 0.044], ["As", 0.3932, 0.148, 0.0422], ["P", 0.1335, 0.8921, 0.0386], ["As", 0.3759, 0.6315, 0.0429], ["P", 0.6361, 0.3853, 0.0464], ["As", 0.8901, 0.1352, 0.0431], ["P", 0.6152, 0.8805, 0.0469], ["As", 0.8842, 0.6469, 0.0458], ["In", 0.0465, 0.2291, 0.9901], ["In", 0.2704, 0.0292, 0.9941], ["In", 0.0232, 0.753, 0.9953], ["In", 0.2385, 0.5011, 0.0044], ["In", 0.5573, 0.2584, 0.9917], ["In", 0.7309, 0.0253, 0.0073], ["In", 0.4581, 0.8064, 0.0024], ["In", 0.7455, 0.5311, 0.0033], ["Sc", 0.5624, 0.1102, 0.5449], ["O", 0.4193, 0.3255, 0.7125], ["Ti", 0.0026, 0.9447, 0.7144], ["Ti", 0.8802, 0.6926, 0.5873], ["O", 0.9333, 0.966, 0.7614], ["Sc", 0.3048, 0.2934, 0.9274], ["O", 0.4387, 0.9965, 0.5207], ["O", 0.1093, 0.4668, 0.767], ["Ti", 0.3352, 0.154, 0.5898], ["O", 0.7181, 0.8033, 0.5122], ["O", 0.7572, 0.7012, 0.9619], ["Ti", 0.5193, 0.75, 0.7612], ["O", 0.3696, 0.4813, 0.5595], ["O", 0.6835, 0.1848, 0.5784], ["Sc", 0.2648, 0.9661, 0.5123], ["O", 0.8938, 0.4192, 0.8098], ["Ti", 0.7687, 0.8952, 0.7471], ["Ti", 0.0404, 0.3706, 0.8012], ["O", 0.9978, 0.1166, 0.5145], ["O", 0.9553, 0.7076, 0.641], ["O", 0.1647, 0.3443, 0.6964], ["O", 0.5022, 0.7679, 0.539], ["O", 0.3117, 0.9078, 0.6675], ["O", 0.7273, 0.3949, 0.7465], ["Ti", 0.6159, 0.6759, 0.5278], ["O", 0.7479, 0.6526, 0.5674], ["O", 0.1064, 0.8831, 0.6169], ["Ti", 0.705, 0.4958, 0.6911], ["O", 0.2264, 0.2968, 0.5043], ["O", 0.8489, 0.4207, 0.8918], ["Sc", 0.2542, 0.8132, 0.6159], ["O", 0.9534, 0.4729, 0.5072], ["Ti", 0.1884, 0.3016, 0.6397], ["Sc", 0.3798, 0.8031, 0.9066], ["O", 0.4487, 0.6838, 0.8659], ["O", 0.0698, 0.4124, 0.8521], ["O", 0.8089, 0.2606, 0.5037], ["O", 0.336, 0.886, 0.4658], ["O", 0.6694, 0.7769, 0.7491], ["O", 0.9548, 0.0671, 0.5947], ["O", 0.1093, 0.4403, 0.6212], ["O", 0.4691, 0.7565, 0.7087], ["Ti", 0.5451, 0.6021, 0.8418], ["O", 0.8645, 0.8521, 0.8778], ["Sc", 0.7683, 0.6538, 0.7879], ["O", 0.3462, 0.8945, 0.966], ["Sc", 0.0984, 0.2049, 0.7271], ["O", 0.8652, 0.43, 0.9775], ["Ti", 0.1654, 0.5867, 0.9241], ["O", 0.4335, 0.3878, 0.4861], ["O", 0.4526, 0.8628, 0.7841], ["O", 0.4709, 0.1441, 0.8001], ["Ti", 0.8161, 0.8261, 0.9341], ["O", 0.7819, 0.207, 0.7826], ["Sc", 0.9244, 0.6847, 0.7064], ["Ti", 0.7462, 0.909, 0.5506], ["Ti", 0.459, 0.8578, 0.6687], ["O", 0.6059, 0.543, 0.9647], ["Ti", 0.979, 0.8109, 0.7845], ["O", 0.7021, 0.4598, 0.4836], ["O", 0.7974, 0.0297, 0.5303], ["O", 0.2446, 0.3065, 0.585], ["O", 0.3003, 0.5403, 0.7244], ["Ti", 0.1673, 0.486, 0.7182], ["O", 0.1115, 0.8923, 0.5053], ["O", 0.4391, 0.8031, 0.6179], ["O", 0.0213, 0.2909, 0.5548], ["O", 0.7195, 0.5661, 0.6418], ["Ti", 0.0244, 0.7742, 0.4979], ["Sc", 0.4763, 0.3675, 0.6588], ["Sc", 0.7127, 0.8615, 0.8479], ["O", 0.2029, 0.6413, 0.6163], ["Ti", 0.8325, 0.3372, 0.9387], ["Ti", 0.2605, 0.4895, 0.5951], ["O", 0.5516, 0.4893, 0.6963], ["O", 0.2964, 0.1796, 0.6456], ["O", 0.7896, 0.5956, 0.7214], ["O", 0.5995, 0.2019, 0.7381], ["O", 0.3668, 0.2581, 0.8731], ["Sc", 0.8671, 0.1717, 0.5546], ["O", 0.9701, 0.7245, 0.5457], ["O", 0.4987, 0.4412, 0.8598], ["O", 0.2704, 0.1732, 0.7404], ["O", 0.6034, 0.6506, 0.4742], ["Ti", 0.6916, 0.2509, 0.6281], ["O", 0.4426, 0.0795, 0.713], ["O", 0.2048, 0.1787, 0.9633], ["Sc", 0.4666, 0.9833, 0.8241], ["O", 0.0583, 0.8129, 0.7325], ["O", 0.2995, 0.867, 0.5622], ["O", 0.4906, 0.6059, 0.7819], ["O", 0.8557, 0.246, 0.6153], ["O", 0.4339, 0.2314, 0.5535], ["O", 0.4945, 0.7375, 0.9466], ["Ti", 0.6278, 0.6765, 0.9319], ["Ti", 0.9679, 0.9322, 0.6156], ["O", 0.7422, 0.1405, 0.6701], ["O", 0.5755, 0.9538, 0.6689], ["O", 0.0583, 0.235, 0.7827], ["O", 0.9367, 0.2075, 0.7038], ["O", 0.624, 0.2793, 0.8228], ["O", 0.3251, 0.4281, 0.6404], ["Ti", 0.6477, 0.1407, 0.7894], ["O", 0.4287, 0.0432, 0.5956], ["Ti", 0.4637, 0.3079, 0.8352], ["O", 0.8539, 0.8395, 0.7066], ["Ti", 0.3586, 0.3532, 0.5292], ["Sc", 0.4399, 0.4767, 0.7444], ["O", 0.9367, 0.674, 0.7692], ["O", 0.2367, 0.4508, 0.9393], ["O", 0.2203, 0.0941, 0.5582], ["Ti", 0.9704, 0.7395, 0.8749], ["O", 0.6, 0.3844, 0.6154], ["Sc", 0.5702, 0.4333, 0.92], ["O", 0.5518, 0.2068, 0.6541], ["O", 0.6099, 0.9509, 0.5685], ["O", 0.678, 0.32, 0.9396], ["Ti", 0.6766, 0.5051, 0.5925], ["Ti", 0.5938, 0.0916, 0.6918], ["O", 0.122, 0.0414, 0.7099], ["Sc", 0.7752, 0.2455, 0.7203], ["O", 0.0507, 0.7956, 0.8325], ["O", 0.4481, 0.3374, 0.9504], ["O", 0.4059, 0.931, 0.8729], ["O", 0.0758, 0.2056, 0.6432], ["O", 0.4076, 0.3516, 0.7869], ["O", 0.5742, 0.5512, 0.5558], ["O", 0.5965, 0.1166, 0.4843], ["O", 0.6747, 0.816, 0.9052], ["O", 0.8233, 0.939, 0.9656], ["O", 0.6399, 0.0056, 0.8237], ["O", 0.6897, 0.0211, 0.7405], ["Ti", 0.1247, 0.1886, 0.5292], ["O", 0.9153, 0.8402, 0.4692], ["O", 0.1084, 0.6682, 0.4698], ["Ti", 0.7385, 0.3772, 0.7992], ["O", 0.9688, 0.7706, 0.9347], ["O", 0.6393, 0.7259, 0.8239], ["O", 0.9562, 0.5515, 0.593], ["O", 0.8774, 0.6395, 0.8478], ["O", 0.0367, 0.5946, 0.8928], ["O", 0.1268, 0.6197, 0.9766], ["O", 0.1565, 0.4991, 0.5479], ["O", 0.6895, 0.5147, 0.8113], ["O", 0.6352, 0.5781, 0.8902], ["O", 0.7484, 0.3567, 0.673], ["Ti", 0.8067, 0.4091, 0.5129], ["Sc", 0.2869, 0.0619, 0.6913], ["Ti", 0.9289, 0.1574, 0.6496], ["O", 0.8447, 0.8542, 0.5922], ["Ti", 0.9395, 0.4961, 0.8615], ["Ti", 0.415, 0.2102, 0.7484], ["O", 0.1781, 0.1005, 0.4785], ["O", 0.0619, 0.5751, 0.6895], ["O", 0.7831, 0.4215, 0.5666], ["O", 0.2447, 0.6985, 0.9091], ["Ti", 0.456, 0.8879, 0.5665], ["O", 0.9365, 0.2305, 0.9436], ["Ti", 0.0635, 0.5927, 0.6338], ["O", 0.9373, 0.9964, 0.6649], ["O", 0.6055, 0.1034, 0.98], ["O", 0.8214, 0.8311, 0.7984], ["Ti", 0.0278, 0.4444, 0.5586]]}, "structure_after_r2scan": {"lattice_angstrom": [[12.012, 0.0, 0.0], [0.0, 12.012, 0.0], [0.0, 0.0, 33.202]], "sites_fractional": [["In", 0.0167, 0.0044, 0.4624], ["In", 0.246, 0.2347, 0.446], ["In", 0.0241, 0.5181, 0.4521], ["In", 0.249, 0.757, 0.4382], ["In", 0.487, 0.9809, 0.459], ["In", 0.714, 0.2051, 0.4541], ["In", 0.5432, 0.4899, 0.4569], ["In", 0.7522, 0.7652, 0.4522], ["P", 0.1242, 0.3746, 0.4081], ["As", 0.3848, 0.1168, 0.4065], ["P", 0.1142, 0.8845, 0.403], ["As", 0.3851, 0.6083, 0.411], ["P", 0.6299, 0.3578, 0.406], ["As", 0.8767, 0.1136, 0.4125], ["P", 0.6197, 0.8781, 0.4093], ["As", 0.8687, 0.6198, 0.4095], ["In", 0.9962, 0.2454, 0.3635], ["In", 0.2457, 0.0006, 0.3612], ["In", 0.9983, 0.7471, 0.3624], ["In", 0.2493, 0.5016, 0.3622], ["In", 0.5023, 0.2484, 0.3606], ["In", 0.746, 0.9992, 0.3629], ["In", 0.501, 0.745, 0.3638], ["In", 0.7435, 0.4941, 0.3624], ["P", 0.125, 0.125, 0.3166], ["As", 0.375, 0.375, 0.3166], ["P", 0.125, 0.625, 0.3166], ["As", 0.375, 0.875, 0.3166], ["P", 0.625, 0.125, 0.3166], ["As", 0.875, 0.375, 0.3166], ["P", 0.625, 0.625, 0.3166], ["As", 0.875, 0.875, 0.3166], ["In", 0.004, 0.0, 0.2713], ["In", 0.246, 0.25, 0.2713], ["In", 0.004, 0.5, 0.2713], ["In", 0.246, 0.75, 0.2713], ["In", 0.504, 0.0, 0.2713], ["In", 0.746, 0.25, 0.2713], ["In", 0.504, 0.5, 0.2713], ["In", 0.746, 0.75, 0.2713], ["P", 0.125, 0.375, 0.2261], ["As", 0.375, 0.125, 0.2261], ["P", 0.125, 0.875, 0.2261], ["As", 0.375, 0.625, 0.2261], ["P", 0.625, 0.375, 0.2261], ["As", 0.875, 0.125, 0.2261], ["P", 0.625, 0.875, 0.2261], ["As", 0.875, 0.625, 0.2261], ["In", 0.004, 0.25, 0.1809], ["In", 0.246, 0.0, 0.1809], ["In", 0.004, 0.75, 0.1809], ["In", 0.246, 0.5, 0.1809], ["In", 0.504, 0.25, 0.1809], ["In", 0.746, 0.0, 0.1809], ["In", 0.504, 0.75, 0.1809], ["In", 0.746, 0.5, 0.1809], ["P", 0.125, 0.125, 0.1357], ["As", 0.375, 0.375, 0.1357], ["P", 0.125, 0.625, 0.1357], ["As", 0.375, 0.875, 0.1357], ["P", 0.625, 0.125, 0.1357], ["As", 0.875, 0.375, 0.1357], ["P", 0.625, 0.625, 0.1357], ["As", 0.875, 0.875, 0.1357], ["In", 0.0044, 0.9989, 0.0886], ["In", 0.2511, 0.2444, 0.0895], ["In", 0.0008, 0.5011, 0.0892], ["In", 0.2411, 0.754, 0.0886], ["In", 0.4985, 0.0079, 0.0905], ["In", 0.7519, 0.2488, 0.0899], ["In", 0.5018, 0.5011, 0.0904], ["In", 0.7428, 0.7531, 0.0909], ["P", 0.1203, 0.3638, 0.0444], ["As", 0.3944, 0.1451, 0.0421], ["P", 0.1321, 0.8891, 0.0382], ["As", 0.3759, 0.6302, 0.0431], ["P", 0.6277, 0.3768, 0.0481], ["As", 0.8906, 0.1341, 0.0427], ["P", 0.6188, 0.8787, 0.0472], ["As", 0.8842, 0.6433, 0.0453], ["In", 0.0464, 0.225, 0.9904], ["In", 0.2695, 0.0245, 0.9951], ["In", 0.0211, 0.7491, 0.9948], ["In", 0.2382, 0.4981, 0.006], ["In", 0.5576, 0.2494, 0.9916], ["In", 0.7347, 0.0199, 0.0068], ["In", 0.4607, 0.8042, 0.004], ["In", 0.7439, 0.5171, 0.0082], ["Sc", 0.5634, 0.1048, 0.545], ["O", 0.4127, 0.3214, 0.7148], ["Ti", 0.9996, 0.944, 0.716], ["Ti", 0.8807, 0.688, 0.5885], ["O", 0.9288, 0.9626, 0.7625], ["Sc", 0.3044, 0.2902, 0.9294], ["O", 0.4385, 0.9904, 0.5224], ["O", 0.0727, 0.3937, 0.7635], ["Ti", 0.3344, 0.1482, 0.5913], ["O", 0.7175, 0.8005, 0.5139], ["O", 0.7646, 0.6975, 0.9618], ["Ti", 0.5128, 0.7434, 0.7627], ["O", 0.3709, 0.4759, 0.5618], ["O", 0.6802, 0.1808, 0.58], ["Sc", 0.2632, 0.9616, 0.5138], ["O", 0.881, 0.3947, 0.8203], ["Ti", 0.7617, 0.8886, 0.7481], ["Ti", 0.0198, 0.3287, 0.8098], ["O", 0.9946, 0.1095, 0.5152], ["O", 0.9536, 0.6996, 0.643], ["O", 0.1634, 0.3319, 0.6959], ["O", 0.5019, 0.7629, 0.542], ["O", 0.3057, 0.906, 0.6703], ["O", 0.7308, 0.39, 0.7485], ["Ti", 0.6155, 0.6722, 0.5293], ["O", 0.747, 0.6487, 0.5698], ["O", 0.102, 0.8797, 0.6188], ["Ti", 0.6983, 0.4909, 0.6936], ["O", 0.2267, 0.2915, 0.506], ["O", 0.8656, 0.4418, 0.9047], ["Sc", 0.251, 0.8111, 0.6178], ["O", 0.9539, 0.4694, 0.5088], ["Ti", 0.1879, 0.296, 0.6401], ["Sc", 0.385, 0.8012, 0.9098], ["O", 0.4499, 0.6808, 0.8682], ["O", 0.0695, 0.3951, 0.8547], ["O", 0.8057, 0.2583, 0.5054], ["O", 0.3345, 0.8835, 0.467], ["O", 0.6624, 0.7715, 0.75], ["O", 0.952, 0.0635, 0.5953], ["O", 0.1091, 0.4348, 0.6215], ["O", 0.4592, 0.7475, 0.7106], ["Ti", 0.5443, 0.5978, 0.8439], ["O", 0.8647, 0.8445, 0.8769], ["Sc", 0.7667, 0.6475, 0.7884], ["O", 0.3508, 0.8924, 0.9671], ["Sc", 0.0934, 0.2059, 0.7369], ["O", 0.8606, 0.4005, 0.9885], ["Ti", 0.1697, 0.5849, 0.9259], ["O", 0.4354, 0.3838, 0.4887], ["O", 0.4491, 0.857, 0.786], ["O", 0.4684, 0.1383, 0.8015], ["Ti", 0.8199, 0.8212, 0.9339], ["O", 0.7777, 0.1995, 0.784], ["Sc", 0.9183, 0.6785, 0.7069], ["Ti", 0.7438, 0.9049, 0.5529], ["Ti", 0.4514, 0.8528, 0.6715], ["O", 0.6134, 0.5378, 0.9665], ["Ti", 0.9759, 0.8074, 0.784], ["O", 0.7052, 0.4619, 0.4852], ["O", 0.7905, 0.0271, 0.532], ["O", 0.2495, 0.305, 0.5867], ["O", 0.2729, 0.52, 0.7359], ["Ti", 0.1455, 0.4633, 0.7223], ["O", 0.1114, 0.8871, 0.5063], ["O", 0.4328, 0.7996, 0.6205], ["O", 0.0209, 0.2853, 0.5552], ["O", 0.7143, 0.5603, 0.6443], ["Ti", 0.0234, 0.7708, 0.4984], ["Sc", 0.4742, 0.3632, 0.6615], ["Sc", 0.7111, 0.855, 0.849], ["O", 0.199, 0.6374, 0.6191], ["Ti", 0.8355, 0.3321, 0.9431], ["Ti", 0.2621, 0.4862, 0.5973], ["O", 0.5453, 0.4848, 0.6998], ["O", 0.2918, 0.1732, 0.6468], ["O", 0.783, 0.5922, 0.7237], ["O", 0.5962, 0.1981, 0.7398], ["O", 0.3642, 0.2528, 0.8749], ["Sc", 0.8633, 0.1679, 0.5561], ["O", 0.9668, 0.7201, 0.5459], ["O", 0.4978, 0.4367, 0.8617], ["O", 0.2637, 0.1716, 0.745], ["O", 0.6004, 0.6495, 0.4757], ["Ti", 0.687, 0.2456, 0.63], ["O", 0.4345, 0.0799, 0.7153], ["O", 0.2065, 0.1762, 0.9641], ["Sc", 0.4628, 0.9786, 0.8258], ["O", 0.0561, 0.8114, 0.7323], ["O", 0.2971, 0.8623, 0.5637], ["O", 0.4848, 0.6003, 0.7838], ["O", 0.851, 0.2404, 0.6176], ["O", 0.4338, 0.2231, 0.5547], ["O", 0.5001, 0.7327, 0.9491], ["Ti", 0.633, 0.6716, 0.9339], ["Ti", 0.9643, 0.9308, 0.6171], ["O", 0.7346, 0.1358, 0.6728], ["O", 0.5673, 0.9487, 0.6728], ["O", 0.046, 0.1918, 0.7938], ["O", 0.9372, 0.2084, 0.7053], ["O", 0.6198, 0.2726, 0.8246], ["O", 0.3248, 0.4264, 0.643], ["Ti", 0.6439, 0.1321, 0.7904], ["O", 0.4237, 0.0351, 0.5981], ["Ti", 0.4614, 0.3037, 0.8379], ["O", 0.8485, 0.8333, 0.7083], ["Ti", 0.359, 0.3472, 0.5314], ["Sc", 0.4276, 0.4711, 0.7475], ["O", 0.936, 0.6681, 0.7691], ["O", 0.2396, 0.4485, 0.9408], ["O", 0.2185, 0.0908, 0.5594], ["Ti", 0.9733, 0.735, 0.8741], ["O", 0.5963, 0.3792, 0.6169], ["Sc", 0.5719, 0.4297, 0.922], ["O", 0.5459, 0.2023, 0.6559], ["O", 0.6077, 0.947, 0.5709], ["O", 0.6813, 0.3161, 0.9388], ["Ti", 0.6742, 0.4998, 0.5944], ["Ti", 0.5886, 0.0888, 0.694], ["O", 0.115, 0.0455, 0.7127], ["Sc", 0.7734, 0.2415, 0.7221], ["O", 0.0499, 0.7939, 0.8312], ["O", 0.4497, 0.3336, 0.9513], ["O", 0.4094, 0.9274, 0.8753], ["O", 0.0722, 0.2031, 0.6399], ["O", 0.4052, 0.347, 0.7894], ["O", 0.574, 0.5465, 0.557], ["O", 0.5947, 0.1134, 0.4849], ["O", 0.6765, 0.8123, 0.9064], ["O", 0.8328, 0.932, 0.9667], ["O", 0.6364, 0.998, 0.8245], ["O", 0.6826, 0.0165, 0.7425], ["Ti", 0.1215, 0.1817, 0.5295], ["O", 0.9151, 0.8395, 0.4699], ["O", 0.1077, 0.6659, 0.4701], ["Ti", 0.7311, 0.3697, 0.8016], ["O", 0.9733, 0.7638, 0.9332], ["O", 0.6394, 0.7187, 0.825], ["O", 0.9577, 0.5476, 0.594], ["O", 0.8826, 0.6302, 0.8479], ["O", 0.051, 0.5931, 0.8897], ["O", 0.1233, 0.6129, 0.9779], ["O", 0.1589, 0.4936, 0.5489], ["O", 0.688, 0.5095, 0.8123], ["O", 0.6358, 0.5736, 0.8915], ["O", 0.7408, 0.3514, 0.675], ["Ti", 0.8073, 0.407, 0.5148], ["Sc", 0.2789, 0.061, 0.6939], ["Ti", 0.9315, 0.1563, 0.6515], ["O", 0.844, 0.8494, 0.5941], ["Ti", 0.9458, 0.4914, 0.8653], ["Ti", 0.4097, 0.2061, 0.7511], ["O", 0.1759, 0.0968, 0.4794], ["O", 0.0519, 0.5601, 0.6921], ["O", 0.781, 0.4169, 0.5687], ["O", 0.2506, 0.6978, 0.9138], ["Ti", 0.4536, 0.8837, 0.5687], ["O", 0.9403, 0.2258, 0.9422], ["Ti", 0.0615, 0.5844, 0.6363], ["O", 0.9337, 0.9951, 0.6664], ["O", 0.6111, 0.0975, 0.9777], ["O", 0.8178, 0.8236, 0.7983], ["Ti", 0.0307, 0.4393, 0.56]]}, "definitions": "The barrier for holes is the channel's valence edge less the insulator's, and that for electrons is the insulator's conduction edge less the channel's. By our own rule, the glass's valence edge passes over one filled level for every 20 anions, which in oxides usually puts it 0.2 to 0.7 eV under the highest, and with nitrogen can put it further. Its conduction edge passes over up to as many empty levels that are spread over fewer than ten atoms.", "run_times": ["r²SCAN and HSE06 on the channel's crystal in our DFT code (8 atoms): 118 s on 16 vCPUs (AMD EPYC).", "melt, quench and vibrations of the glass with PET-MAD, 6 runs (114 atoms): 959 to 2,454 s each on 4 vCPUs (AMD EPYC, Intel Xeon).", "r²SCAN relaxation of the glass in our DFT code, 6 runs (114 atoms): 148 to 847 s each on 16 vCPUs (AMD EPYC).", "levels of the glass in our DFT code, once with HSE06 and twice with dielectric-dependent PBE0, 6 runs (114 atoms): 301 to 576 s each on 16 vCPUs (AMD EPYC, Intel Xeon).", "melt and quench of the insulator on the channel with PET-MAD, 10 runs (251 atoms): 640 to 1,370 s each on 16 vCPUs (AMD EPYC, Intel Xeon).", "r²SCAN relaxation of the stack in our DFT code, 10 runs (251 atoms): 369 to 753 s each on 16 vCPUs (AMD EPYC, Intel Xeon)."]}